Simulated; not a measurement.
{"formula": "Ca2Zn3Sn6", "space_group": "Cmcm", "property": "electric field gradients and quadrupole couplings", "method": {"name": "r²SCAN", "program": "dft", "known_error": "In our tests on 74 crystals, 83 quadrupole couplings of various elements lay typically 10% from the measured ones, and within 25% four times in five, though small ones can be far off."}, "notes": ["The gradients are for atoms at rest. Vzz is the tensor's principal value of largest size. A coupling is the size of eQVzz/h, for the isotope's tabulated quadrupole moment Q (Stone, IAEA, INDC(NDS)-0833, 2021). A site's number counts its element's sites in the structure's order.", "Spin–orbit coupling is left out, which can move the gradients at and beside Sn. In our tests it moved some heavy elements' by next to nothing, and Bi's in Bi₂Se₃ by over half.", "The remaining notes are on the crystal's structure and ground state.", "r²SCAN puts grey tin, the reference for Sn, about 0.1 eV per atom too far below white tin, the metal (against the real difference in Mehl et al., arXiv:2010.07168). So a metal's formation energy can be about 0.1 eV too high for each Sn atom, as our fit to measured intermetallics also finds, with a wide scatter. That changes its energy above the hull only where elemental Sn is a competing phase."], "caution": "Some of these results are doubtful; see the notes after them.", "values": {"sites": {"Ca1": {"Vzz_1e21_V_per_m2": -1.21, "asymmetry": 0.84, "isotope": "43Ca", "quadrupole_coupling_size_MHz": 1.19, "highest_NQR_line_MHz": 0.236}, "Ca2": {"Vzz_1e21_V_per_m2": -0.83, "asymmetry": 0.2, "isotope": "43Ca", "quadrupole_coupling_size_MHz": 0.82, "highest_NQR_line_MHz": 0.175}, "Zn1": {"Vzz_1e21_V_per_m2": -1.92, "asymmetry": 0.05, "Vzz_axis": "along b (towards a neighbouring Sn)", "isotope": "67Zn", "quadrupole_coupling_size_MHz": 5.65, "highest_NQR_line_MHz": 1.7}, "Zn2": {"Vzz_1e21_V_per_m2": -1.72, "asymmetry": 0.96, "Vzz_axis": "at 65° to its shortest bond (to Sn)", "isotope": "67Zn", "quadrupole_coupling_size_MHz": 5.08, "highest_NQR_line_MHz": 1.35}, "Sn1": {"Vzz_1e21_V_per_m2": -5.33, "asymmetry": 0.85}, "Sn2": {"Vzz_1e21_V_per_m2": null}, "Sn3": {"Vzz_1e21_V_per_m2": -6.4, "asymmetry": 0.07}}}, "structure": {"cell": {"a": 6.361, "b": 26.757, "c": 6.358}, "sites": [["Ca", "4c", 0, 0.0955, 0.25], ["Ca", "4c", 0, 0.4028, 0.25], ["Zn", "4c", 0, 0.8511, 0.25], ["Zn", "8e", 0.2817, 0, 0], ["Sn", "4c", 0, 0.5683, 0.25], ["Sn", "4c", 0, 0.9488, 0.25], ["Sn", "16h", 0.2294, 0.3037, 0.5209]], "relaxed_in": "r²SCAN", "starting_structure": "a calculated one from the Materials Project"}, "ground_state": {"method": "r²SCAN", "program": "dft", "energy_above_hull_meV_per_atom": 35, "magnetic_order": "none"}, "notes_on_the_results": {"notes": ["In 10²¹ V/m², Vzz comes out as +1.43 (asymmetry 0.63) at Sn2. That isn't given as a value, since it changes much with the k-points.", "At Ca1, Ca2, Sn1 and Sn3, a coarser mesh of k-points may change the gradient by up to a quarter, or by 0.04 × 10²¹ V/m² where it is small.", "Where the asymmetry is near 1, Vzz's sign and axis say little."]}, "run_times": {"this_property": ["r²SCAN single point with electric field gradients, 2 runs (22 atoms): 22 s (160 k-points) and 36 s (360 k-points) on 16 vCPUs (AMD EPYC)."]}}